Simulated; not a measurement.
{"formula": "MgCd2Se3", "space_group": "Imm2", "property": "Pockels effect", "method": {"name": "r²SCAN perturbation theory for χ⁽²⁾, the Raman tensors and the Born charges, and r²SCAN+rVV10 finite displacements for the vibrations at Γ, in a clamped cell at 0 K and at low optical frequency", "program": "The DFT code, with our own scripts for combining those by Veithen, Gonze and Ghosez's formula", "known_error": "In our tests on ten bulk crystals with gaps over 1.5 eV in r²SCAN, a main entry was typically 16% from the measured one and 0.6 to 1.3 times it, but three or four times off against films of AlN and GaN, and other entries were rougher."}, "notes": ["r is in Voigt's notation, with x, y and z along a, b and c. Symmetry gives the entries that aren't listed, and all change sign in the inverted crystal.", "Each largest value is over all polarisations of the light and directions of the field. The field's sense, which isn't given, is the one that makes r positive, and its parts' signs follow that.", "A field E changes the refractive index n by −n³rE/2.", "The remaining notes are on the crystal's structure and ground state.", "The gap in r²SCAN+rVV10 is typically 20 to 30% too narrow, by our tests."], "caution": "Some of these results are doubtful; see the notes after them.", "structure": {"cell": {"a": 4.277, "b": 12.811, "c": 6.036}, "sites": [["Mg", "2a", 0, 0, 0], ["Cd", "4d", 0, 0.3343, 0.0033], ["Se", "2b", 0, 0.5, 0.2653], ["Se", "4d", 0, 0.1627, 0.2462]], "relaxed_in": "r²SCAN+rVV10", "starting_structure": "a calculated one from the Alexandria database"}, "values": {"largest_r_pm_per_V": 3.48, "largest_n3r_pm_per_V": 45.6, "largest_n3r_over_the_permittivity_along_the_field_pm_per_V": 5.33, "of_the_largest_r": {"light_polarised": "at θ = 54° from z and φ = 0° from x", "field": "at θ = 55° from z and φ = 0° from x", "electrons_part_pm_per_V": 2.62, "ions_part_pm_per_V": 0.87, "clamped_permittivity_along_the_field": 8.55, "vibrations_that_give_most": [{"frequency_cm-1": 59, "part_pm_per_V": 0.53, "kinetic_energy": "63% on Se, 19% on Mg and 18% on Cd"}, {"frequency_cm-1": 170, "part_pm_per_V": 0.13, "kinetic_energy": "64% on Se and 36% on Cd"}, {"frequency_cm-1": 69, "part_pm_per_V": 0.12, "kinetic_energy": "68% on Cd and 28% on Se"}]}, "r_pm_per_V": {"r51": 3.01, "r13": 2.99, "r42": -2.8, "r23": -2.67, "r33": 0.09}, "electrons_parts_pm_per_V": {"r51": 2.28, "r13": 2.25, "r42": -2.28, "r23": -2.27, "r33": 0.0}, "ions_parts_pm_per_V": {"r51": 0.73, "r13": 0.74, "r42": -0.52, "r23": -0.4, "r33": 0.09}, "refractive_indices_for_light_polarised": {"along a": 2.361, "along b": 2.35, "along c": 2.347}}, "ground_state": {"method": "r²SCAN+rVV10", "program": "dft", "energy_above_hull_meV_per_atom": 9, "magnetic_order": "none"}, "notes_on_the_results": {"notes": ["The electrons' response keeps r²SCAN's own gap, which is about 1.7 eV on its k-mesh, though a mesh can miss the band edges. The cell is clamped, as above its acoustic resonances, so the part that a piezoelectric strain adds is left out.", "The product n³r is largest for about the same light and field as r.", "The ratio of n³r to the clamped permittivity along the field is largest for about the same light and field as r.", "The k-points, the basis and the real-space grids leave an error of up to about 6% of the largest entry of χ⁽²⁾ or of the Raman tensors. That is the program's own bound, whose part from the k-points was 2 to 25 times the true error in our tests."]}, "run_times": {"this_property": ["r²SCAN DFPT Raman tensors and χ⁽²⁾ with their ground state (6 atoms, 72 k-points, 720-point k-mesh for the field's response in a reduced basis): 43 min on 16 vCPUs (AMD EPYC).", "r²SCAN+rVV10 finite-difference Γ-point phonons with their ground state (6 atoms, 120 k-points): 2.8 min on 16 vCPUs (Intel Xeon).", "r²SCAN DFPT permittivity and Born charges with their ground state (6 atoms, 120 k-points, 480-point k-mesh for the field's response in a reduced basis): 2.0 min on 16 vCPUs (AMD EPYC).", "Together these used 13 vCPU-hours."]}}